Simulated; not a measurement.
{"material": "amorphous Si₈₅Ti₁₅ oxide", "family": "silicate glasses and oxynitrides", "design": {"base": "Si", "second": "Ti", "second_percent": 15, "third": null, "third_percent": 0, "fourth": null, "fourth_percent": 0, "nitrogen": 0}, "nominal_atomic_percent": {"O": 66.67, "Si": 28.33, "Ti": 5.0}, "method": "One cell of this glass, which learned potentials quenched from the melt and DFT then relaxed. One cell's values scatter about the glass's. Springs kept the hot anions from pairing. So fast a quench leaves more disorder than a real glass has, and the composition may really crystallise or unmix. VASP then calculated the cells in r²SCAN+rVV10 at one k-point, without spin. A learned potential proposes how the ions follow a strain or a field, and directions in which it slides are pinned. That can leave one cell's modulus a fifth too high. The moduli are Voigt's averages, an upper bound. Neighbours are counted within 1.32 times the cation's usual distance to its three nearest anions, and their means are over the cations. The mean bond length averages each kind of bond's median. The formation energy is from the elements' crystals and molecules, with no correction. The electrons' responses are plain r²SCAN's. The spectrum is of independent electrons on a finer mesh, with the empty bands raised by HSE06's shift. Tauc's line is fitted where α is 30,000 to 100,000 per cm, and no gap is given where it ends well below the cells' lowest transitions. The index is at 633 nm, from ε∞ in a finite field, with that spectrum's dispersion.", "check_against_measurements": {"summary": "Against measurements on dense films and bulk glasses of oxides and oxynitrides, this method's mean error, and its root-mean-square error in a change, were: density 1% low and 5% (45 cases); Young's modulus 18% low and 21% (29 cases); index 1% high and 3% (34 cases); dielectric constant κ 3% low and 37% (76 cases); Tauc gap 13% low and 23% (31 cases, and 1 with no value). Over amorphous materials of all sorts, they were 1% high and 2% for 50 bond lengths, and 1% high and 13% for 53 coordination numbers. No formation energy or thermal conductivity was compared.", "properties": {"density": {"bar": "met", "least_change_taken_as_resolved": "12%"}, "Young's modulus": {"bar": "missed, with an error in a change of 21% (23% among films), against a bar of 11% and 64% for predicting no change", "least_change_taken_as_resolved": "26%"}, "refractive index": {"bar": "missed, with an error in a change of 4.1% among films, against a bar of 3.5% and 19% for predicting no change", "least_change_taken_as_resolved": "7%"}, "dielectric constant κ": {"bar": "missed, with an error in a change of 37% (45% among films), against a bar of 15% and 90% for predicting no change", "least_change_taken_as_resolved": "57%"}, "Tauc gap": {"bar": "missed, with an error in a change of 23%, against a bar of 9% and 39% for predicting no change", "least_change_taken_as_resolved": "26%"}, "mean bond length": {"bar": "missed, with an error in a change of 2.7% among films, against a bar of 2% and 22% for predicting no change", "least_change_taken_as_resolved": "4%"}, "mean coordination number": {"bar": "missed, with an error in a change of 13% (15% among films), against a bar of 10% and 69% for predicting no change", "least_change_taken_as_resolved": "17%"}}}, "atoms_in_the_cell": {"O": 66, "Si": 28, "Ti": 5}, "density_g_per_cm3": 2.287, "youngs_modulus_gpa": 54.182, "mean_coordination": 4.03, "mean_bond_length_angstrom": 1.649, "formation_energy_ev_per_atom": -3.021, "static_dielectric_constant": 4.205, "refractive_index": 1.529, "tauc_gap_ev": 5.587, "bulk_modulus_gpa": 30.049, "shear_modulus_gpa": 22.585, "electronic_dielectric_constant": 2.3, "hse06_gap_between_levels_at_gamma_ev": 5.802, "failures": [], "structure_from_the_learned_potential": {"cubic_cell_side_angstrom": 11.452, "positions_angstrom": {"O": [[3.598, 3.279, 4.311], [4.668, 3.073, 1.846], [6.512, 6.454, 6.913], [3.891, 1.957, 6.595], [2.716, 5.746, 8.993], [10.874, 0.766, 7.999], [5.222, 0.728, 0.933], [6.962, 7.8, 10.222], [8.973, 9.672, 3.136], [8.79, 0.181, 1.344], [7.449, 9.842, 8.677], [1.46, 2.732, 5.806], [1.294, 3.422, 11.294], [7.32, 3.552, 7.768], [4.419, 11.004, 7.604], [8.604, 7.401, 1.823], [0.438, 10.174, 9.332], [3.123, 4.457, 6.7], [6.076, 10.127, 11.003], [10.867, 6.51, 6.31], [2.561, 8.034, 10.045], [5.987, 7.446, 2.225], [9.029, 1.732, 6.286], [9.337, 3.853, 2.93], [7.134, 8.899, 6.209], [2.415, 4.271, 2.17], [4.64, 4.076, 8.794], [3.484, 7.642, 2.777], [1.789, 8.892, 1.11], [1.196, 1.11, 10.017], [11.208, 5.255, 4.064], [6.954, 5.809, 0.494], [4.598, 5.37, 3.197], [2.384, 9.962, 6.148], [8.857, 5.069, 5.254], [4.38, 10.435, 4.986], [10.133, 0.414, 10.462], [7.339, 5.451, 3.1], [7.941, 0.513, 3.844], [9.096, 10.637, 6.727], [2.202, 5.883, 0.128], [2.252, 0.646, 4.327], [9.502, 7.379, 4.306], [2.282, 9.791, 3.391], [0.178, 2.702, 3.258], [9.265, 8.23, 7.641], [8.685, 9.709, 10.998], [6.028, 2.884, 11.039], [4.189, 9.829, 1.431], [5.385, 7.393, 4.723], [9.325, 5.718, 8.236], [5.613, 1.578, 8.641], [11.32, 7.985, 11.176], [10.955, 10.273, 0.884], [6.786, 5.29, 9.495], [2.236, 3.144, 8.859], [11.061, 0.461, 5.39], [7.2, 3.205, 4.481], [6.231, 0.894, 6.182], [11.042, 8.152, 2.4], [0.092, 7.285, 8.588], [6.644, 10.36, 2.148], [0.012, 4.807, 1.53], [3.491, 2.116, 11.025], [4.67, 6.486, 10.691], [4.648, 8.469, 6.926]], "Si": [[10.031, 0.507, 6.647], [3.141, 4.367, 8.311], [5.533, 10.613, 1.005], [3.077, 6.535, 10.358], [2.076, 2.422, 10.302], [5.03, 1.014, 7.257], [8.077, 10.924, 2.631], [10.15, 6.057, 4.971], [9.512, 8.179, 2.917], [9.626, 10.881, 0.181], [4.852, 6.953, 3.27], [2.991, 9.044, 2.157], [8.159, 4.358, 3.929], [3.051, 3.095, 5.816], [0.186, 8.821, 1.069], [4.003, 9.89, 6.525], [8.225, 9.413, 7.308], [6.288, 6.383, 10.594], [11.399, 0.266, 9.444], [3.836, 3.992, 2.878], [4.849, 2.218, 0.476], [7.264, 6.515, 1.898], [5.939, 7.776, 6.184], [10.942, 4.128, 2.912], [2.767, 10.614, 4.662], [1.499, 4.628, 0.888], [10.243, 6.95, 7.728], [7.288, 9.386, 10.23]], "Ti": [[7.569, 1.59, 5.234], [0.817, 8.449, 9.716], [0.759, 1.617, 4.609], [7.611, 5.286, 7.813], [6.109, 3.219, 9.227]]}}, "structure_relaxed_by_dft": {"cubic_cell_side_angstrom": 11.477, "positions_angstrom": {"O": [[3.58, 3.319, 4.325], [4.635, 3.092, 1.854], [6.529, 6.477, 6.94], [3.884, 1.964, 6.59], [2.73, 5.741, 9.042], [10.876, 0.791, 8.02], [5.26, 0.75, 0.962], [6.947, 7.828, 10.294], [8.996, 9.649, 3.129], [8.822, 0.159, 1.364], [7.49, 9.835, 8.71], [1.439, 2.717, 5.806], [1.322, 3.442, 11.34], [7.348, 3.565, 7.837], [4.425, 11.033, 7.589], [8.644, 7.373, 1.823], [0.42, 10.212, 9.347], [3.078, 4.462, 6.723], [6.118, 10.191, 11.027], [10.873, 6.474, 6.338], [2.565, 8.06, 10.063], [6.023, 7.463, 2.228], [9.072, 1.767, 6.252], [9.354, 3.836, 2.932], [7.163, 8.923, 6.229], [2.405, 4.332, 2.193], [4.673, 4.098, 8.748], [3.524, 7.697, 2.793], [1.807, 8.902, 1.105], [1.161, 1.133, 10.056], [11.235, 5.215, 4.085], [6.952, 5.802, 0.509], [4.612, 5.399, 3.195], [2.401, 9.986, 6.129], [8.872, 5.052, 5.249], [4.405, 10.461, 4.967], [10.133, 0.405, 10.485], [7.355, 5.448, 3.111], [7.983, 0.465, 3.87], [9.079, 10.709, 6.75], [2.174, 5.923, 0.139], [2.287, 0.67, 4.328], [9.56, 7.361, 4.303], [2.299, 9.85, 3.363], [0.182, 2.677, 3.241], [9.339, 8.289, 7.616], [8.715, 9.707, 11.044], [6.001, 2.919, 11.067], [4.203, 9.866, 1.402], [5.436, 7.407, 4.727], [9.304, 5.786, 8.29], [5.582, 1.587, 8.665], [11.362, 8.014, 11.173], [10.996, 10.291, 0.881], [6.765, 5.333, 9.529], [2.271, 3.136, 8.904], [11.105, 0.435, 5.412], [7.207, 3.178, 4.462], [6.251, 0.917, 6.21], [11.079, 8.151, 2.377], [0.098, 7.291, 8.605], [6.658, 10.376, 2.158], [11.47, 4.809, 1.536], [3.483, 2.081, 11.073], [4.657, 6.495, 10.756], [4.669, 8.495, 6.916]], "Si": [[10.052, 0.529, 6.652], [3.148, 4.37, 8.335], [5.557, 10.654, 1.006], [3.066, 6.557, 10.399], [2.076, 2.424, 10.347], [5.027, 1.03, 7.262], [8.102, 10.911, 2.642], [10.175, 6.029, 4.984], [9.554, 8.159, 2.912], [9.654, 10.89, 0.19], [4.882, 6.982, 3.276], [3.015, 9.081, 2.144], [8.172, 4.343, 3.929], [3.028, 3.105, 5.825], [0.204, 8.834, 1.054], [4.023, 9.915, 6.507], [8.255, 9.445, 7.322], [6.277, 6.404, 10.65], [11.403, 0.279, 9.464], [3.826, 4.029, 2.89], [4.843, 2.227, 0.492], [7.287, 6.51, 1.907], [5.97, 7.797, 6.194], [10.962, 4.107, 2.914], [2.789, 10.65, 4.646], [1.488, 4.66, 0.904], [10.262, 6.972, 7.744], [7.313, 9.405, 10.27]], "Ti": [[7.59, 1.574, 5.23], [0.822, 8.48, 9.709], [0.763, 1.596, 4.603], [7.603, 5.314, 7.879], [6.108, 3.212, 9.25]]}}, "run_times": ["melt and quench on the learned potential PET-MAD-S 1.6 (with VASP's single points, to correct its pressure), 6 runs (99 atoms): 6,055 to 6,686 s each on 4 vCPUs (AMD EPYC).", "r²SCAN+rVV10 relaxation in VASP, 6 runs (99 atoms): 630 to 1,566 s each on 16 vCPUs (AMD EPYC).", "r²SCAN response to a field in VASP, 4 runs (99 atoms): 742 to 2,095 s each on 16 vCPUs (AMD EPYC, Intel Xeon).", "r²SCAN+rVV10 force constants in VASP, 4 runs (99 atoms): 729 to 993 s each on 16 vCPUs (AMD EPYC).", "r²SCAN+rVV10 elastic constants in VASP, 6 runs (99 atoms): 764 to 1,370 s each on 16 vCPUs (AMD EPYC, Intel Xeon).", "HSE06 levels in VASP, 4 runs (99 atoms): 142 to 205 s each on 16 vCPUs (AMD EPYC, Intel Xeon).", "r²SCAN optical spectrum in VASP, 4 runs (99 atoms): 372 to 1,144 s each on 16 vCPUs (AMD EPYC, Intel Xeon).", "r²SCAN response to a field in VASP (again, by damped steps, as the Born charges had missed their sum rule), 2 runs (99 atoms): 1,300 to 2,540 s each on 16 vCPUs (AMD EPYC, Intel Xeon)."]}